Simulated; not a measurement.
{"formula": "Li3Tl3HgBr8", "space_group": "R-3m", "property": "spin–orbit splittings at the band edges", "method": {"name": "r²SCAN with spin–orbit coupling", "program": "dft", "known_error": "In our tests on 11 semiconductors with no atom heavier than tellurium, r²SCAN's split-off energies were typically 5% under the measured ones (in Carrier and Wei, arXiv:cond-mat/0403409), while its gaps are usually too narrow, and its spin splittings have had only one test against measurement (Sakano et al., arXiv:1205.3005)."}, "notes": ["The bands, and so the gap, were made self-consistent with spin–orbit coupling, with no atom moved.", "The crystal has an inversion, which with time reversal keeps every level twofold, so no band's spins are split.", "Coordinates of k are in the reciprocal axes of the conventional cell.", "The remaining notes are on the crystal's structure and ground state.", "Without spin–orbit coupling, the gap in r²SCAN+rVV10 of a halide of Tl or Pb is typically about 10% too narrow."], "structure": {"cell": {"a": 8.062, "c": 22.819}, "sites": [["Li", "9d", 0.5, 0, 0.5], ["Tl", "9e", 0.5, 0, 0], ["Hg", "3b", 0, 0, 0.5], ["Br", "6c", 0, 0, 0.2321], ["Br", "18h", 0.1624, 0.8376, 0.0996]], "relaxed_in": "r²SCAN+rVV10", "starting_structure": "a calculated one from the Alexandria database"}, "values": {"r²SCAN_gap_without_the_coupling_eV": 1.92, "r²SCAN_gap_with_the_coupling_eV": 1.89, "valence_top_at": "zone-boundary point k = (0, 0, 1.5)", "conduction_bottom_at": "Γ", "valence_spin_splitting_meV": 0, "valence_spin_splitting_coefficient_α_eV_Å": 0, "conduction_spin_splitting_meV": 0, "conduction_spin_splitting_coefficient_α_eV_Å": 0}, "ground_state": {"method": "r²SCAN+rVV10", "program": "dft", "energy_above_hull_meV_per_atom": 54, "magnetic_order": "none"}, "notes_on_the_results": {"notes": ["Without the coupling, neither edge is a threefold level that lies clear of the other bands, so no split-off energy is given."]}, "run_times": {"this_property": ["r²SCAN single point, 2 runs (15 atoms): 14 s (25 k-points) and 20 s (108 k-points) on 4 vCPUs (Intel Xeon).", "r²SCAN single point with band energies (15 atoms, 25 k-points, bands at 36 k-points): 10 s on 16 vCPUs (Intel Xeon).", "r²SCAN single point with band energies (15 atoms, 25 k-points, bands at 24 k-points): 20 s on 4 vCPUs (Intel Xeon).", "r²SCAN+SOC single point with band energies (15 atoms, 25 k-points, with a search for the band edges over many further k-points): 18 s on 16 vCPUs (Intel Xeon).", "Together these used 11 vCPU-minutes."]}}